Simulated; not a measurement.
{"formula": "Ga3AlP4", "space_group": "P-43m", "property": "a dopant's or impurity's charge states, levels and formation energy", "of": {"defect": "interstitial Ru"}, "series": ["Guests between the atoms in Ga3AlP4 (P-43m)", "Ru between the atoms in different crystals"], "results": {"r²SCAN": {"method": {"name": "r²SCAN supercell at one k-point, searched from several starting structures in PBEsol, corrected for its size, and set against HSE06's band edges, with the energies of the states that are stable or nearly so from a larger supercell of 96 atoms", "program": "VASP 6.6.1 for the supercells and the alignment of the band edges, and our DFT code for the host's permittivities, gap in HSE06 and competing phases, with our own scripts for the search, the relaxations and the size correction", "known_error": "As it's run here, against 10 measured levels of interstitials (all in Si or Ge), this method was 0.08 eV off on average, or 7% of the gap (18% at worst), where guessing mid-gap is 27% off. Any that it didn't find in the gap (2) count as at its edge. That passed our mark. As it's run here, against 33 measured levels of 4d and 5d metals on a site (21 in Si or Ge), this method was 0.18 eV off on average, or 14% of the gap (35% at worst), and mostly too high, where guessing mid-gap is 26% off. Any that it didn't find in the gap (5) count as at its edge. That passed our mark. The tests of the method as it's run here weren't blind: the calculation, and our rules for which values count, were refined after results on those cases had been seen, though nothing was fitted to them. Formation energies were checked only for 8 interstitial 3d metals in Si, and were 0.43 eV (16%) from measured ones on average, and mostly too low.", "formation_energies": "They are VASP's, all lowered by 0.07 eV, which is our DFT code's difference from it on single points at a charge of 0, each with its own elements. That is because VASP's PAW files here are lighter."}, "values": {"host_band_gap_in_HSE06_eV": 2.29, "stable_charges": [2, 1, 0, -1, -2], "transition_levels": [{"charges": "+2/+1", "above_valence_band_eV": 0.62, "below_conduction_band_eV": 1.67}, {"charges": "+1/0", "above_valence_band_eV": 1.05, "below_conduction_band_eV": 1.24}, {"charges": "0/-1", "above_valence_band_eV": 1.92, "below_conduction_band_eV": 0.37}, {"charges": "-1/-2", "above_valence_band_eV": 1.92, "below_conduction_band_eV": 0.36}], "formation_energy_with_fermi_level_at_valence_band_top_eV": {"+3": 2.69, "+2": 1.87, "+1": 2.5, "0": 3.55, "-1": 5.46, "-2": 7.39}, "formation_energy_with_fermi_level_in_mid_gap_eV": 3.55, "growth_for_these_energies": {"favours_the_defect": "most", "chemical_potentials_from_elements_at_0_K_eV": {"Ru": -0.7}, "in_equilibrium_with": ["solid RuP₂ from the Materials Project", "solid AlP from the Materials Project", "solid Ru₂Al₃ from the Materials Project"]}, "unpaired_electrons": {"+2": 0, "+1": 1, "0": 2, "-1": 1, "-2": 0}, "capture_of_a_carrier": {"charge_before": 1, "captures": "electron", "zero_phonon_line_eV": 1.24, "relaxation_energy_eV": 0.18, "mean_phonon_energy_meV": 31, "huang_rhys_factor": 5.8, "classical_barrier_to_nonradiative_capture_eV": 1.53, "emission_peak_if_radiative_eV": 1.06, "emission_width_at_300_K_eV": 0.24}}, "bader_charges": {"method": "Bader's partition of r²SCAN's density in our DFT code, on VASP's structures and spins, in units of e. They are usually much smaller than formal charges.", "by_the_cell's_charge": {"+2": {"guest": 0.08, "nearest_neighbours": [{"element": "Ga", "count": 3, "mean_charge": 0.94, "in_the_perfect_crystal": 0.92}, {"element": "Al", "count": 1, "mean_charge": 2.24, "in_the_perfect_crystal": 2.21}, {"element": "P", "count": 6, "mean_charge": -1.15, "in_the_perfect_crystal": -1.24}]}, "+1": {"guest": -0.03, "nearest_neighbours": [{"element": "Ga", "count": 3, "mean_charge": 0.92, "in_the_perfect_crystal": 0.92}, {"element": "Al", "count": 1, "mean_charge": 2.24, "in_the_perfect_crystal": 2.21}, {"element": "P", "count": 6, "mean_charge": -1.18, "in_the_perfect_crystal": -1.24}]}, "0": {"guest": -0.14, "nearest_neighbours": [{"element": "Ga", "count": 3, "mean_charge": 0.89, "in_the_perfect_crystal": 0.92}, {"element": "Al", "count": 1, "mean_charge": 2.23, "in_the_perfect_crystal": 2.21}, {"element": "P", "count": 6, "mean_charge": -1.22, "in_the_perfect_crystal": -1.24}]}, "−1": {"guest": -0.45, "nearest_neighbours": [{"element": "Ga", "count": 4, "mean_charge": 0.87, "in_the_perfect_crystal": 0.92}, {"element": "Al", "count": 2, "mean_charge": 2.22, "in_the_perfect_crystal": 2.21}, {"element": "P", "count": 4, "mean_charge": -1.23, "in_the_perfect_crystal": -1.24}]}, "−2": {"guest": -0.63, "nearest_neighbours": [{"element": "Ga", "count": 4, "mean_charge": 0.87, "in_the_perfect_crystal": 0.92}, {"element": "Al", "count": 2, "mean_charge": 2.22, "in_the_perfect_crystal": 2.21}, {"element": "P", "count": 4, "mean_charge": -1.29, "in_the_perfect_crystal": -1.24}]}}}, "second_code": {"method": "Our DFT code repeated the stable states in r²SCAN as single points on VASP's structures and spins, with its own PAW files and its own energies of the elements. It then searched each for a lower electronic state, with the spin free and the atoms held. The structures, the band edges, any change in a larger supercell and any hydrogen-like estimate are taken from the first calculation, so those aren't checked.", "levels_above_valence_band": {"(+2/+1)": {"VASP_eV": 0.62, "dft_eV": 0.61, "difference_as_percent_of_the_gap": -0.7}, "(+1/0)": {"VASP_eV": 1.05, "dft_eV": 1.03, "difference_as_percent_of_the_gap": -0.9}, "(0/−1)": {"VASP_eV": 1.92, "dft_eV": 1.93, "difference_as_percent_of_the_gap": 0.4}, "(−1/−2)": {"VASP_eV": 1.92, "dft_eV": 1.92, "difference_as_percent_of_the_gap": -0.1}}, "formation_energy_from_the_elements_in_mid_gap": {"VASP_eV": 2.92, "dft_eV": 2.85, "difference_as_percent": -2.6}, "search_by_charge": {"+2": "It found no state more than 0.05 eV lower.", "+1": "It found no state more than 0.05 eV lower.", "0": "It found no state more than 0.05 eV lower.", "−1": "It found no state more than 0.05 eV lower.", "−2": "It found no state more than 0.05 eV lower."}}, "g0w0": {"method": "Our DFT code ran G₀W₀ from r²SCAN, without spin–orbit coupling, on the host's own cell, with a k-mesh of 3×3×3, and on the defect's closed shells, with the supercell's 48 sites and one k-point. A closed shell's quasiparticle gives the level with the atoms held, and our own code corrects that for the cell's size, taking its charge as a point. VASP's energy of the relaxation that follows is added where an electron leaves, and subtracted where one arrives. A level that takes several electrons at once is the mean of its steps. These levels weren't converged in the cell's size or checked against measurements, and a d or f level can depend strongly on the functional from which G₀W₀ starts.", "host's_gap_eV": 2.5, "levels": {"(+2/+1)": {"r²SCAN's_level_as_percent_of_HSE06's_gap": 27, "G₀W₀'s_level_above_its_valence_band_eV": 0.75, "as_percent_of_its_gap": 30, "steps": [{"from_charge": 2, "to_charge": 1, "G₀W₀'s_level_with_the_atoms_held_eV": 0.9, "r²SCAN's_relaxation_energy_eV": 0.17, "change_in_a_larger_supercell_eV": 0.03}]}, "(−1/−2)": {"r²SCAN's_level_as_percent_of_HSE06's_gap": 84, "G₀W₀'s_level_above_its_valence_band_eV": 2.16, "as_percent_of_its_gap": 86, "steps": [{"from_charge": -2, "to_charge": -1, "G₀W₀'s_level_with_the_atoms_held_eV": 2.07, "r²SCAN's_relaxation_energy_eV": 0.12, "change_in_a_larger_supercell_eV": -0.03}]}}}}, "HSE06": {"method": {"name": "HSE06 supercell at one k-point, with the atoms relaxed from where r²SCAN left them after a search in PBEsol, and corrected for its size, with r²SCAN's changes of energy in a larger supercell of 96 atoms", "program": "Our DFT code, after the semilocal runs in VASP 6.6.1, with our own scripts for the search, the relaxations and the size correction", "known_error": "As it's run here, against 9 measured levels of interstitials (all in Si or Ge), this method was 0.13 eV off on average, or 12% of the gap (28% at worst), where guessing mid-gap is 26% off. Any that it didn't find in the gap (2) count as at its edge. That missed our pass mark, since it lacked over a fifth of the levels. It gave no value for 1 more. As it's run here, against 33 measured levels of 4d and 5d metals on a site (21 in Si or Ge), this method was 0.12 eV off on average, or 10% of the gap (32% at worst), and mostly too high, where guessing mid-gap is 26% off. Any that it didn't find in the gap (6) count as at its edge. That passed our mark. The tests of the method as it's run here weren't blind: the calculation, and our rules for which values count, were refined after results on those cases had been seen, though nothing was fitted to them."}, "values": {"host_band_gap_eV": 2.29, "stable_charges": [2, 1, 0, -1, -2], "transition_levels": [{"charges": "+2/+1", "above_valence_band_eV": 0.58, "below_conduction_band_eV": 1.71}, {"charges": "+1/0", "above_valence_band_eV": 1.07, "below_conduction_band_eV": 1.21}, {"charges": "0/-1", "above_valence_band_eV": 2.01, "below_conduction_band_eV": 0.28}, {"charges": "-1/-2", "above_valence_band_eV": 2.05, "below_conduction_band_eV": 0.24}], "capture_of_a_carrier": {"charge_before": 1, "captures": "electron", "zero_phonon_line_eV": 1.21, "relaxation_energy_eV": 0.2, "mean_phonon_energy_meV": 31, "huang_rhys_factor": 6.6, "classical_barrier_to_nonradiative_capture_eV": 1.26, "emission_peak_if_radiative_eV": 1.01, "emission_width_at_300_K_eV": 0.25}}}, "DD-RSH-CAM": {"method": {"name": "DD-RSH-CAM supercell at one k-point, with the atoms relaxed from where r²SCAN left them after a search in PBEsol, and corrected for its size, with r²SCAN's changes of energy in a larger supercell of 96 atoms", "program": "Our DFT code, after the semilocal runs in VASP 6.6.1, with our own scripts for the search, the relaxations and the size correction", "known_error": "As it's run here, against 9 measured levels of interstitials (all in Si or Ge), this method was 0.23 eV off on average, or 20% of the gap (54% at worst), and mostly too high, where guessing mid-gap is 26% off. Any that it didn't find in the gap (2) count as at its edge. That missed our pass mark, since it lacked over a fifth of the levels. It gave no value for 1 more. As it's run here, against 31 measured levels of 4d and 5d metals on a site (21 in Si or Ge), this method was 0.17 eV off on average, or 13% of the gap (32% at worst), and mostly too high, where guessing mid-gap is 25% off. Any that it didn't find in the gap (6) count as at its edge. That passed our mark. It gave no value for 2 more. The tests of the method as it's run here weren't blind: the calculation, and our rules for which values count, were refined after results on those cases had been seen, though nothing was fitted to them."}, "values": {"host_band_gap_eV": 2.37, "stable_charges": [2, 1, 0, -2], "further_charges_may_be_stable": true, "transition_levels": [{"charges": "+2/+1", "above_valence_band_eV": 0.59, "below_conduction_band_eV": 1.78}, {"charges": "+1/0", "above_valence_band_eV": 1.06, "below_conduction_band_eV": 1.32}, {"charges": "0/-2", "above_valence_band_eV": 2.25, "below_conduction_band_eV": 0.13}], "capture_of_a_carrier": {"charge_before": 1, "captures": "electron", "zero_phonon_line_eV": 1.32, "relaxation_energy_eV": 0.22, "mean_phonon_energy_meV": 31, "huang_rhys_factor": 7.0, "classical_barrier_to_nonradiative_capture_eV": 1.36, "emission_peak_if_radiative_eV": 1.1, "emission_width_at_300_K_eV": 0.27}}}}, "agreement": "The functionals r²SCAN, HSE06 and DD-RSH-CAM agree that this defect can turn positive (a donor level) or negative (an acceptor level), but not on its charges: in r²SCAN and HSE06 it is stable at a charge of +2, +1, 0, −1 and −2; in DD-RSH-CAM at +2, +1, 0 and −2. A level counts here however deep it is, and needn't dope the crystal. Further charges may be stable in DD-RSH-CAM. Of the levels that can be compared, (−1/−2) differs most: r²SCAN and HSE06 put it 84% and 90% of the way up their gaps, and differ by 6% of the gap. These results aren't independent: the hybrids start from r²SCAN's structures and spins, or from each other's, and try no other charge, and r²SCAN takes HSE06's band edges.", "formation_energy_from_the_elements_in_mid_gap": {"about": "The guest comes from its element at 0 K, and any atom that it replaces returns to its own, so no compound limits their chemical potentials. The Fermi level is in the middle of HSE06's gap, and each method has its own lowest charge there. The elements have r²SCAN's structures and magnetic orders in each method, but for weak moments and moves worth under 0.05 eV, and any change that r²SCAN found in a larger supercell is added in each. Unless it's noted otherwise, the r²SCAN and rev-vdW-DF2 values are VASP's, shifted by our DFT code's difference from it on single points in r²SCAN. The HSE06 value comes from the same code and supercells as its levels, with no dispersion forces. The rev-vdW-DF2 value comes from single points in VASP on r²SCAN's structures and spins, at each charge within 0.5 eV of the lowest in r²SCAN. HSE06's and rev-vdW-DF2's formation energies haven't been checked against measurements. The charge in mid-gap is 0 in r²SCAN, 0 in HSE06, +1 in rev-vdW-DF2. HSE06's value rests on elemental Ru, and a hybrid is poorly suited to a metal with partly filled d bands.", "r²SCAN": {"program": "VASP, shifted towards our DFT code", "charge": 0, "energy_eV": 2.85}, "HSE06": {"program": "our DFT code", "charge": 0, "energy_eV": 2.45, "by_charge_with_fermi_level_at_valence_band_top_eV": {"+2": 0.8, "+1": 1.37, "0": 2.45, "−1": 4.46, "−2": 6.51}}, "rev-vdW-DF2": {"program": "VASP, shifted towards our DFT code", "charge": 1, "energy_eV": 3.11}, "agreement": {"on_the_sign": "they agree", "spread_eV": 0.66, "spread_as_percent_of_the_mean_size": 24}}, "explaining_quantities": {"about": "These are for the first supercell, and the charges that came out stable, except those whose energy is only an estimate. Each functional relaxes from the last one's structure, and stops once it's predicted to gain under 8 meV more (16 in r²SCAN, after its first step), so distances may be a few hundredths of an Å off its own minimum, or still the last one's. One k-point can split bonds that should be equal, by as much as 6% for a soft centre in a narrow gap, and so a splitting of that size doesn't show a real distortion. A guest's move off its site may be false too. Orbitals are Kohn–Sham ones at the supercell's one k-point, which misses the band edges, and count from that functional's own valence-band top with no correction for the cell's charge, so they aren't transition levels. The nearest atoms needn't all be bonded.", "host_band_edges_on_r²SCAN's_structure_with_the_mean_potentials_aligned": {"r²SCAN": {"valence_band_top_eV": 0.0, "conduction_band_bottom_eV": 1.89}, "HSE06": {"valence_band_top_eV": -0.26, "conduction_band_bottom_eV": 2.03}}, "host_static_permittivity_in_r²SCAN_principal_values": [10.9, 10.9, 10.9], "r²SCAN": {"moments_and_shares": "within VASP's atomic spheres", "by_charge": {"+2": {"nearest_atoms_Å": {"Al": [2.51], "Ga": [2.55, 2.58, 2.58], "P": [2.67, 2.67, 2.67, 2.67, 2.68, 2.68]}, "largest_move_of_a_host_atom_Å": 0.21, "the_cell's_moment_μB": 0, "highest_filled_orbital": {"eV": -0.5, "percent_on_the_guest": 44}, "lowest_empty_orbital": {"eV": 0.88, "percent_on_the_guest": 60}}, "+1": {"nearest_atoms_Å": {"Al": [2.49], "Ga": [2.52, 2.54, 2.54], "P": [2.66, 2.66, 2.66, 2.67, 2.79, 2.8]}, "largest_move_of_a_host_atom_Å": 0.19, "the_cell's_moment_μB": 1, "moment_on_the_guest_μB": 0.72, "highest_filled_orbital": {"eV": 0.61, "percent_on_the_guest": 60}, "lowest_empty_orbital": {"eV": 1.09, "percent_on_the_guest": 60}}, "0": {"nearest_atoms_Å": {"Al": [2.46], "Ga": [2.5, 2.5, 2.51], "P": [2.71, 2.72, 2.73, 2.75, 2.75, 2.77]}, "largest_move_of_a_host_atom_Å": 0.14, "the_cell's_moment_μB": 2, "moment_on_the_guest_μB": 1.41, "highest_filled_orbital": {"eV": 0.88, "percent_on_the_guest": 61}, "lowest_empty_orbital": {"eV": 2.07, "percent_on_the_guest": 57}}, "-1": {"no_atom_moved_in_this_functional": true, "nearest_atoms_Å": {"P": [2.45, 2.45, 2.47, 2.49], "Al": [2.66, 2.67], "Ga": [2.72, 2.72, 2.72, 2.75]}, "largest_move_of_a_host_atom_Å": 0.12, "the_cell's_moment_μB": 1, "moment_on_the_guest_μB": 0.7, "highest_filled_orbital": {"eV": 0.92, "percent_on_the_guest": 63}, "lowest_empty_orbital": {"eV": 1.35, "percent_on_the_guest": 65}}, "-2": {"no_atom_moved_in_this_functional": true, "nearest_atoms_Å": {"P": [2.48, 2.49, 2.49, 2.49], "Al": [2.65, 2.65], "Ga": [2.66, 2.66, 2.69, 2.71]}, "largest_move_of_a_host_atom_Å": 0.14, "the_cell's_moment_μB": 0, "highest_filled_orbital": {"eV": 1.2, "percent_on_the_guest": 64}, "lowest_empty_orbital": {"eV": 2.29, "percent_on_the_guest": 22}}}}, "HSE06": {"moments_and_shares": "Hirshfeld's and Voronoi's, in our DFT code", "by_charge": {"+2": {"nearest_atoms_Å": {"Al": [2.52], "Ga": [2.57, 2.59, 2.59], "P": [2.65, 2.65, 2.66, 2.66, 2.66, 2.66]}, "largest_move_of_a_host_atom_Å": 0.23, "the_cell's_moment_μB": 0, "highest_filled_orbital": {"eV": -0.63, "percent_on_the_guest": 18}, "lowest_empty_orbital": {"eV": 1.48, "percent_on_the_guest": 40}}, "+1": {"nearest_atoms_Å": {"Al": [2.49], "Ga": [2.53, 2.55, 2.55], "P": [2.64, 2.65, 2.65, 2.66, 2.78, 2.8]}, "largest_move_of_a_host_atom_Å": 0.2, "the_cell's_moment_μB": 1, "moment_on_the_guest_μB": 0.7, "highest_filled_orbital": {"eV": 0.43, "percent_on_the_guest": 37}, "lowest_empty_orbital": {"eV": 1.75, "percent_on_the_guest": 41}}, "0": {"nearest_atoms_Å": {"Al": [2.46], "Ga": [2.5, 2.51, 2.51], "P": [2.71, 2.72, 2.72, 2.74, 2.75, 2.76]}, "largest_move_of_a_host_atom_Å": 0.14, "the_cell's_moment_μB": 2, "moment_on_the_guest_μB": 1.39, "highest_filled_orbital": {"eV": 0.75, "percent_on_the_guest": 39}, "lowest_empty_orbital": {"eV": 2.55, "percent_on_the_guest": 4}}, "-1": {"nearest_atoms_Å": {"P": [2.44, 2.45, 2.47, 2.49], "Al": [2.65, 2.66], "Ga": [2.73, 2.73, 2.73, 2.76]}, "largest_move_of_a_host_atom_Å": 0.11, "the_cell's_moment_μB": 1, "moment_on_the_guest_μB": 0.7, "highest_filled_orbital": {"eV": 0.85, "percent_on_the_guest": 40}, "lowest_empty_orbital": {"eV": 2.12, "percent_on_the_guest": 40}}, "-2": {"nearest_atoms_Å": {"P": [2.47, 2.48, 2.49, 2.49], "Al": [2.64, 2.64], "Ga": [2.66, 2.66, 2.69, 2.71]}, "largest_move_of_a_host_atom_Å": 0.13, "the_cell's_moment_μB": 0, "highest_filled_orbital": {"eV": 1.16, "percent_on_the_guest": 41}, "lowest_empty_orbital": {"eV": 2.73, "percent_on_the_guest": 7}}}}, "DD-RSH-CAM": {"moments_and_shares": "Hirshfeld's and Voronoi's, in our DFT code", "by_charge": {"+2": {"nearest_atoms_Å": {"Al": [2.52], "Ga": [2.58, 2.6, 2.6], "P": [2.64, 2.64, 2.65, 2.65, 2.66, 2.66]}, "largest_move_of_a_host_atom_Å": 0.24, "the_cell's_moment_μB": 0, "highest_filled_orbital": {"eV": -0.68, "percent_on_the_guest": 10}, "lowest_empty_orbital": {"eV": 1.75, "percent_on_the_guest": 39}}, "+1": {"nearest_atoms_Å": {"Al": [2.49], "Ga": [2.54, 2.55, 2.55], "P": [2.64, 2.64, 2.65, 2.66, 2.78, 2.81]}, "largest_move_of_a_host_atom_Å": 0.21, "the_cell's_moment_μB": 1, "moment_on_the_guest_μB": 0.76, "highest_filled_orbital": {"eV": 0.25, "percent_on_the_guest": 32}, "lowest_empty_orbital": {"eV": 1.98, "percent_on_the_guest": 40}}, "0": {"nearest_atoms_Å": {"Al": [2.46], "Ga": [2.5, 2.51, 2.51], "P": [2.71, 2.72, 2.72, 2.75, 2.75, 2.77]}, "largest_move_of_a_host_atom_Å": 0.14, "the_cell's_moment_μB": 2, "moment_on_the_guest_μB": 1.49, "highest_filled_orbital": {"eV": 0.53, "percent_on_the_guest": 34}, "lowest_empty_orbital": {"eV": 2.67, "percent_on_the_guest": 4}}, "-2": {"nearest_atoms_Å": {"P": [2.46, 2.48, 2.48, 2.49], "Al": [2.64, 2.64], "Ga": [2.65, 2.66, 2.69, 2.71]}, "largest_move_of_a_host_atom_Å": 0.13, "the_cell's_moment_μB": 0, "highest_filled_orbital": {"eV": 1.09, "percent_on_the_guest": 40}, "lowest_empty_orbital": {"eV": 2.86, "percent_on_the_guest": 7}}}}}, "structure": {"host": {"relaxed_in": "r²SCAN", "relaxed_by": "our DFT code", "cell": {"a": 5.459}, "sites": [["Ga", "3c", 0, 0.5, 0.5], ["Al", "1a", 0, 0, 0], ["P", "4e", 0.25, 0.25, 0.25]], "starting_structure": "an ordered model of a disordered alloy, made by putting other elements into a structure from the Materials Project or the Crystallography Open Database and relaxing it with the learned potential PET-OMat"}, "defect_in_r²SCAN": {"supercell_vectors_Å": [[-5.459, -5.459, 5.459], [-5.459, 5.459, 5.459], [-5.459, 0.0, -10.919]], "the_16_nearest_atoms_from_the_guest_by_charge_Å": {"+2": [["Al", 1.44, -1.45, -1.46], ["Ga", -1.46, -1.48, 1.48], ["Ga", 1.5, 1.48, 1.48], ["Ga", -1.5, 1.48, -1.49], ["P", 2.67, -0.01, 0.01], ["P", -0.03, 0.0, -2.67], ["P", 0.0, 2.67, -0.01], ["P", 0.0, -2.67, 0.0], ["P", -2.68, -0.01, 0.0], ["P", 0.03, 0.0, 2.68], ["Ga", -1.36, 1.35, 4.08], ["Ga", 1.36, 1.35, -4.08], ["Ga", -1.36, 4.09, 1.35], ["Ga", 4.07, -1.4, 1.38], ["Al", -4.07, -1.39, -1.37], ["Ga", -1.39, -4.07, -1.39]], "+1": [["Al", 1.48, -1.41, -1.42], ["Ga", -1.5, -1.43, 1.43], ["Ga", -1.53, 1.43, -1.43], ["Ga", 1.53, 1.44, 1.43], ["P", -0.03, -0.01, -2.66], ["P", 0.01, -2.66, 0.0], ["P", 0.04, 0.0, 2.66], ["P", 0.01, 2.67, 0.0], ["P", 2.79, -0.01, -0.01], ["P", -2.8, 0.0, 0.01], ["Ga", -1.35, 1.35, 4.05], ["Ga", 1.35, 1.34, -4.05], ["Ga", -1.39, -4.06, -1.35], ["Ga", 1.4, -4.06, 1.35], ["Ga", -1.35, 4.08, 1.35], ["Ga", -1.4, -1.38, -4.06]], "0": [["Al", 1.41, -1.42, -1.43], ["Ga", -1.45, -1.43, 1.44], ["Ga", 1.43, 1.46, 1.44], ["Ga", -1.45, 1.46, -1.43], ["P", 2.71, 0.0, 0.0], ["P", -0.02, 0.0, -2.72], ["P", 0.0, -2.73, -0.01], ["P", 0.0, 0.0, 2.75], ["P", -2.75, 0.0, 0.0], ["P", -0.01, 2.77, 0.0], ["Ga", 4.07, -1.36, 1.37], ["Ga", 1.34, 1.36, -4.09], ["Ga", 4.09, 1.36, -1.34], ["Ga", 1.36, -4.08, 1.37], ["Ga", -1.38, -4.08, -1.37], ["Ga", -1.38, -1.37, -4.08]], "-1": [["P", -1.42, 1.41, 1.41], ["P", 1.41, 1.41, -1.44], ["P", 1.42, -1.43, 1.44], ["P", -1.43, -1.42, -1.46], ["Al", 2.66, 0.01, 0.01], ["Al", -2.67, 0.01, -0.04], ["Ga", -0.01, -2.72, -0.01], ["Ga", 0.02, 0.0, 2.72], ["Ga", 0.0, 2.72, -0.01], ["Ga", -0.02, 0.0, -2.75], ["P", 4.07, -1.34, -1.34], ["P", -4.08, -1.34, 1.31], ["P", 4.08, 1.36, 1.35], ["P", -1.37, -1.36, 4.07], ["P", -1.36, -4.09, 1.34], ["P", 1.36, 4.09, 1.36]], "-2": [["P", 1.45, -1.41, 1.42], ["P", -1.46, 1.44, 1.41], ["P", 1.43, 1.43, -1.46], ["P", -1.45, -1.4, -1.47], ["Al", 2.65, 0.03, 0.0], ["Al", -2.65, 0.03, -0.04], ["Ga", 0.01, 0.02, 2.66], ["Ga", 0.0, -2.66, -0.02], ["Ga", -0.01, 2.69, -0.02], ["Ga", -0.02, 0.02, -2.71], ["P", -1.36, -1.33, 4.05], ["P", -4.08, -1.31, 1.3], ["P", -1.35, -4.06, 1.32], ["P", 4.08, -1.31, -1.35], ["P", 1.34, -4.07, -1.37], ["P", 1.36, 1.38, 4.06]]}}}, "notes": {"on all the methods": ["Charges from +4 to −2 were calculated, in a supercell of 48 atoms whose images lie 9.5 Å apart. There, at one mean-value k-point, away from Γ, VASP relaxed 171 defect structures with PBEsol, and then, with r²SCAN, the best at each charge that the defect held. A relaxation stops, often at its first step in the second functional, once it is predicted to gain under 4 meV more in the first or 8 meV in the second (16 after its first step), and that gain is counted. One that runs out of steps may have up to 50 meV left. The size correction (after Kumagai and Oba) uses a static permittivity of 10.9. Of the structures in PBEsol, 120 began from random places, at charges of +2, +1, 0, −1 and −2. An earlier best structure at each such charge was also relaxed further in PBEsol, towards a tolerance of 0.2 meV. Where PBEsol left other forms near the best there, the lowest few were relaxed in r²SCAN too. Last, six in PBEsol began from the best structure of a nearby charge. That stage found no clearly lower state that is counted. Since the first supercell's size can decide between close structures, three more of them, at charges of −1 and −2, were relaxed in r²SCAN in a larger one too. No clearly lower state came of that.", "Only its likeliest places and some random ones were calculated, so a lower one may have been missed.", "A guest that takes a host atom's site, and leaves that atom between the others, can count as this defect too, but the search often misses such forms. The values aren't compared with those of the two as separate defects, which may cost less.", "Only the nearest neighbours are listed, so longer bonds may be left out.", "Every value leaves out spin–orbit coupling, which in r²SCAN narrows the host's gap by 0.02 eV (1%).", "The host was relaxed with its symmetry kept. On a coarser k-mesh that both codes took, VASP's gap with the supercell's PAW files differs from our DFT code's in HSE06 by +0.000 eV (+0.0%), and in DD-RSH-CAM by +0.007 eV (+0.3%).", "DD-RSH-CAM's share of exact exchange comes from the electronic permittivity in r²SCAN, and wasn't made self-consistent. Fitted to the screening in the random-phase approximation on r²SCAN's bands, its inverse range is 1.25 Å⁻¹.", "The search can still miss a lower structure. In 91 settled defects of a random sample, twelve further random starting structures at each charge that they held lowered the least energy at some Fermi level by over 0.1 eV in 11, in r²SCAN's first supercell. The median of those falls was 0.4 eV (17% of the gap), and the largest 1.9 eV. Counting unstable charges too, 27 of 424 states fell by over 0.1 eV. This record's search had one more round than was tested there, and how often that still misses a structure wasn't measured.", "To scale any error here, 0.1 eV is 4.4% of this crystal's gap in HSE06. The tests and other runs of ours that the methods' notes cite mostly used earlier builds of the programs."], "on r²SCAN": ["Aligned by the mean electrostatic potential, HSE06's valence-band top lies 0.26 eV below r²SCAN's, and its conduction-band bottom 0.14 eV above r²SCAN's, whose gap is 1.89 eV with the supercell's settings. Unless it is said below, a deep level stays put while those edges move, so its depth changes by that edge's shift.", "With r²SCAN, VASP also relaxed the states that are stable or nearly so in a larger supercell, of 96 atoms whose images lie 13.4 Å apart, and corrected them likewise. That changed their energies by +0.04 eV at +2, +0.07 eV at +1, +0.03 eV at 0, +0.08 eV at −1 and +0.05 eV at −2. The results include those changes, while the structures and the relaxation that follows a capture are the first cell's. Any other charge takes the change of the nearest one that was repeated. Counting from the valence-band top, the first cell alone gave (+2/+1) at 0.59 eV; (+1/0) at 1.09 eV; (0/−1) at 1.87 eV; (−1/−2) at 1.95 eV.", "At a charge of +2, it has 1 Al at 2.51 Å, 3 Ga at 2.57 Å and 6 P at 2.67 Å. At a charge of +1, with one unpaired electron and 80% of the atoms' spin on one Ru, it has 1 Al at 2.49 Å, 3 Ga at 2.53 Å and 6 P at 2.66 to 2.80 Å. At a charge of 0, with two unpaired electrons and 82% of the atoms' spin on one Ru, it has 1 Al at 2.46 Å, 3 Ga at 2.50 Å and 6 P at 2.71 to 2.77 Å. At a charge of −1, with one unpaired electron and 73% of the atoms' spin on one Ru, it has 4 P at 2.45 to 2.49 Å, 2 Al at 2.66 Å and 4 Ga at 2.72 to 2.75 Å. At a charge of −2, it has 4 P at 2.49 Å, 2 Al at 2.65 Å and 4 Ga at 2.66 to 2.71 Å.", "These energies put the crystal 3 meV per atom above its competing phases of other formulas, which is within the functional's error, so it is taken as level with them, which narrows the chemical potentials' range or fixes them. From its element at 0 K, whatever else that would form, it costs 0.70 eV less.", "At a charge of +1 the defect can capture an electron from the conduction-band bottom, which frees 1.24 eV. The atoms then move, by 2.1 amu^½ Å in mass-weighted distance, and give 0.18 eV to phonons, so the emission peaks at 1.06 eV. Of that relaxation, 0.04 eV is the correction for the cell's size, mostly for the ions' polarisation beyond it. The motion and its forces are only those within the cell. By the forces that set off that motion, the phonons' mean energy is 31 meV, and so the Huang–Rhys factor is 5.8. That makes the band 0.18 eV wide at half its height in the cold, and 0.24 eV at 300 K. The two states' parabolas cross 1.5 eV up, which is the classical barrier to capture without light. Any error in HSE06's gap passes into these energies. Stiff modes rule the phonons' mean energy, so the Huang–Rhys factor is a lower bound. This isn't the light of a transition within Ru's own d or f shells, which wasn't calculated. In our tests of an earlier version of this method in GaN, emission peaks were 0.15 to 0.9 eV too low, or 4 to 26% of its gap.", "Where Ru has a partly filled d or f shell, its levels are less sure, since r²SCAN misplaces such a shell.", "With the Fermi level at the valence-band top, the formation energy is 3.88 eV at a charge of +4. By these runs that charge is never stable, and in a larger cell the defect may not keep it.", "The size correction reaches 1.9 eV in the first supercell, so the energy at a charge of +3 is less sure. The charge −1 is stable by only 0.01 eV, which is within this method's error, so it may not be stable at all.", "The chemical potentials rest on energies at 0 K in r²SCAN, by our DFT code, of the elements, the host and any competing phases, each relaxed within its symmetry and searched for lower magnetic states in small cells. Those phases were picked from lists of known and predicted crystals by earlier calculations and learned potentials' estimates, so one may have been missed. Unmeasured cells that seem to be only the host with a little of the guest weren't counted."], "on HSE06": ["Our DFT code then relaxed the perfect cell and seven of the defect's structures in HSE06, on the same lattice. The perfect cell's atoms hardly moved. The valence-band top and the gap of 2.29 eV are HSE06's by our DFT code for the crystal's own cell, whose atoms were relaxed likewise, but on a k-mesh and with its symmetry kept. That hardly changed the gap.", "At each structure's end our DFT code searched for a lower electronic state, with the net spin free. The atoms were held in that search, so it can miss a state that is lower only once they have moved. For the states that count it found none more than 0.03 eV lower.", "With r²SCAN, VASP also relaxed the states that are stable or nearly so in a larger supercell, of 96 atoms whose images lie 13.4 Å apart, and corrected them likewise. That changed their energies by +0.04 eV at +2, +0.07 eV at +1, +0.03 eV at 0, +0.08 eV at −1 and +0.05 eV at −2. HSE06 wasn't run in that cell, and its energies at those charges are given the same changes. Any other charge takes the change of the nearest one that was repeated.", "As the Fermi level rises through the gap, the defect's charge goes from +2 to +1, then 0, then −1, then −2. (+2/+1) lies 0.58 eV above the valence-band top and 1.71 eV below the conduction-band bottom. (+1/0) lies 1.07 eV above the valence-band top and 1.21 eV below the conduction-band bottom. (0/−1) lies 2.01 eV above the valence-band top and 0.28 eV below the conduction-band bottom. (−1/−2) lies 2.05 eV above the valence-band top and 0.24 eV below the conduction-band bottom.", "Counting from the valence-band top, the study from r²SCAN's energies, in the same gap, has (+2/+1) at 0.62 eV; (+1/0) at 1.05 eV; (0/−1) at 1.92 eV; (−1/−2) at 1.92 eV.", "At a charge of +2, it has 1 Al at 2.52 Å, 3 Ga at 2.59 Å and 6 P at 2.66 Å. At a charge of +1, with one unpaired electron and 69% of the atoms' spin on one Ru, it has 1 Al at 2.49 Å, 3 Ga at 2.54 Å and 6 P at 2.64 to 2.80 Å. At a charge of 0, with two unpaired electrons and 69% of the atoms' spin on one Ru, it has 1 Al at 2.46 Å, 3 Ga at 2.51 Å and 6 P at 2.71 to 2.76 Å. At a charge of −1, with one unpaired electron and 69% of the atoms' spin on one Ru, it has 4 P at 2.44 to 2.49 Å, 2 Al at 2.65 Å and 4 Ga at 2.74 Å. At a charge of −2, it has 4 P at 2.48 Å, 2 Al at 2.64 Å and 4 Ga at 2.66 to 2.71 Å.", "In HSE06 some of the charge is in a band at a charge of +4, so that state is left out.", "The defect's own relaxation in HSE06 gained 0.02 eV at +3, 0.01 eV at +2, 0.01 eV at +1, 0.00 eV at 0, 0.01 eV at −1 and 0.01 eV at −2.", "At a charge of +1 the defect can capture an electron from the conduction-band bottom, which frees 1.21 eV. The atoms then move, by 2.3 amu^½ Å in mass-weighted distance, and give 0.20 eV to phonons, so the emission peaks at 1.01 eV. Of that relaxation, 0.04 eV is the correction for the cell's size, mostly for the ions' polarisation beyond it. The motion and its forces are only those within the cell. By the forces that set off that motion, the phonons' mean energy is 31 meV, and so the Huang–Rhys factor is 6.6. That makes the band 0.19 eV wide at half its height in the cold, and 0.25 eV at 300 K. The two states' parabolas cross 1.3 eV up, which is the classical barrier to capture without light. Any error in HSE06's gap passes into these energies. Stiff modes rule the phonons' mean energy, so the Huang–Rhys factor is a lower bound. This isn't the light of a transition within Ru's own d or f shells, which wasn't calculated. This hybrid's light, as it's calculated here, wasn't checked against measurement.", "Where Ru has a partly filled d or f shell, its levels are less sure, since its starting structures and spins come from semilocal functionals, and a hybrid too can misplace such a shell. That near the conduction-band bottom, and at so high a charge, (−1/−2) may not lie in the gap at all, given the error of the correction for the cell's size.", "The charge −1 is stable by only 0.02 eV, which is within this method's error, so it may not be stable at all."], "on DD-RSH-CAM": ["Our DFT code then relaxed the perfect cell and seven of the defect's structures in DD-RSH-CAM, on the same lattice. The perfect cell's atoms moved by up to 0.01 Å, which gained 0.01 eV, and the defect's structures were given the same moves beforehand. The valence-band top and the gap of 2.38 eV are DD-RSH-CAM's by our DFT code for the crystal's own cell, whose atoms were relaxed likewise, but on a k-mesh and with its symmetry kept. That widened the gap by 0.01 eV. DD-RSH-CAM's share of exact exchange falls from 100% at short range to 11% at long range, which is the inverse of the crystal's electronic permittivity, and is half way between at 0.4 Å.", "At each structure's end our DFT code searched for a lower electronic state, with the net spin free. The atoms were held in that search, so it can miss a state that is lower only once they have moved. For the states that count it found none more than 0.03 eV lower.", "With r²SCAN, VASP also relaxed the states that are stable or nearly so in a larger supercell, of 96 atoms whose images lie 13.4 Å apart, and corrected them likewise. That changed their energies by +0.04 eV at +2, +0.07 eV at +1, +0.03 eV at 0, +0.08 eV at −1 and +0.05 eV at −2. DD-RSH-CAM wasn't run in that cell, and its energies at those charges are given the same changes. Any other charge takes the change of the nearest one that was repeated.", "As the Fermi level rises through the gap, the defect's charge goes from +2 to +1, then 0, then −2. (+2/+1) lies 0.59 eV above the valence-band top and 1.78 eV below the conduction-band bottom. (+1/0) lies 1.06 eV above the valence-band top and 1.32 eV below the conduction-band bottom. (0/−2) lies 2.25 eV above the valence-band top and 0.13 eV below the conduction-band bottom. It takes more than one electron at once, but there the charge −1 lies 0.04 eV higher, so near that a negative U isn't shown.", "Counting from the valence-band top, the study from r²SCAN's energies, in HSE06's gap of 2.3 eV, has (+2/+1) at 0.62 eV; (+1/0) at 1.05 eV; (0/−1) at 1.92 eV; (−1/−2) at 1.92 eV. That puts (+2/+1) 1.67 eV, (+1/0) 1.24 eV, (0/−1) 0.37 eV and (−1/−2) 0.36 eV below HSE06's conduction-band bottom.", "At a charge of +2, it has 1 Al at 2.52 Å, 3 Ga at 2.59 Å and 6 P at 2.65 Å. At a charge of +1, with one unpaired electron and 73% of the atoms' spin on one Ru, it has 1 Al at 2.49 Å, 3 Ga at 2.55 Å and 6 P at 2.64 to 2.81 Å. At a charge of 0, with two unpaired electrons and 74% of the atoms' spin on one Ru, it has 1 Al at 2.46 Å, 3 Ga at 2.51 Å and 6 P at 2.71 to 2.77 Å. At a charge of −2, it has 4 P at 2.48 Å, 2 Al at 2.64 Å and 4 Ga at 2.65 to 2.71 Å.", "In DD-RSH-CAM some of the charge is in a band at a charge of +4, so that state is left out.", "The defect's own relaxation in DD-RSH-CAM gained 0.04 eV at +3, 0.02 eV at +2, 0.01 eV at +1, 0.01 eV at 0, 0.01 eV at −1 and 0.01 eV at −2.", "At a charge of +1 the defect can capture an electron from the conduction-band bottom, which frees 1.32 eV. The atoms then move, by 2.4 amu^½ Å in mass-weighted distance, and give 0.22 eV to phonons, so the emission peaks at 1.10 eV. Of that relaxation, 0.04 eV is the correction for the cell's size, mostly for the ions' polarisation beyond it. The motion and its forces are only those within the cell. By the forces that set off that motion, the phonons' mean energy is 31 meV, and so the Huang–Rhys factor is 7.0. That makes the band 0.20 eV wide at half its height in the cold, and 0.27 eV at 300 K. The two states' parabolas cross 1.4 eV up, which is the classical barrier to capture without light. Any error in DD-RSH-CAM's gap passes into these energies. Stiff modes rule the phonons' mean energy, so the Huang–Rhys factor is a lower bound. This isn't the light of a transition within Ru's own d or f shells, which wasn't calculated. This hybrid's light, as it's calculated here, wasn't checked against measurement.", "Where Ru has a partly filled d or f shell, its levels are less sure, since its starting structures and spins come from semilocal functionals, and a hybrid too can misplace such a shell. That near the conduction-band bottom, and at so high a charge, (0/−2) may not lie in the gap at all, given the error of the correction for the cell's size."]}, "run_times": ["HSE06 single point, with a search for lower states, in our DFT code, 2 runs (48 to 49 atoms): 100 to 123 s each on 8 vCPUs (AMD EPYC).", "HSE06 relaxation, with a search for lower states, in our DFT code, 8 runs (48 to 49 atoms): 170 to 662 s each on 8 vCPUs (AMD EPYC, Intel Xeon).", "HSE06 band edges of the host in our DFT code, 2 runs (8 atoms): 13 s each on 16 vCPUs (AMD EPYC).", "HSE06 relaxation of the host's own cell in our DFT code (8 atoms): 9 s on 8 vCPUs (AMD EPYC).", "DD-RSH-CAM single point, with a search for lower states, in our DFT code, 2 runs (48 to 49 atoms): 170 to 197 s each on 8 vCPUs (AMD EPYC, Intel Xeon).", "DD-RSH-CAM relaxation, with a search for lower states, in our DFT code, 8 runs (48 to 49 atoms): 154 to 1,425 s each on 8 vCPUs (AMD EPYC, Intel Xeon).", "DD-RSH-CAM band edges of the host in our DFT code, 2 runs (8 atoms): 11 s each on 16 vCPUs (AMD EPYC).", "DD-RSH-CAM relaxation of the host's own cell in our DFT code (8 atoms): 35 s on 8 vCPUs (Intel Xeon).", "HSE06 single point of a reference in our DFT code (2 atoms): 35 s on 8 vCPUs (AMD EPYC).", "r²SCAN single point, with a search for lower states, in our DFT code, 6 runs (48 to 49 atoms): 28 to 106 s each on 8 vCPUs (AMD EPYC, Intel Xeon).", "r²SCAN single point of a reference in our DFT code (2 atoms): 6 s on 8 vCPUs (AMD EPYC).", "G₀W₀ of the host in our DFT code (8 atoms): 7 s on 16 vCPUs (AMD EPYC).", "G₀W₀ of a doped supercell in our DFT code, 2 runs (49 atoms): 44 to 47 s each on 16 vCPUs (Intel Xeon)."]}